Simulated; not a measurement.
{"formula": "AmHf(BO3)2", "space_group": "R-3c", "property": "orbital make-up of the electronic states", "method": {"name": "r²SCAN, with Löwdin's projections of the states", "program": "our DFT code", "known_error": "In our tests on 61 crystals, our DFT code and VASP agreed within 0.05 eV on a centre and 1 point on a share nine times in ten, but another choice of orbitals often changes a share by 10 to 60% of itself, and typically moves a centre by 0.1 eV, or by 0.3 for an early metal's d and 0.7 for a metal's p."}, "notes": ["Our DFT code projects the states on free atoms' orbitals, made orthogonal by Löwdin's method, and our own script averages over energy, so counts and shares are approximate.", "A shell's centre is the mean energy of the middle 80% of its filled states, over all its element's atoms, and its marks are the means around their 10% and 90% points. Its count includes its share of the bonds, so a formally empty shell has one too.", "What a shell has below the lowest energy that is counted, as in the 2s bands of N, O and F, is left out, so its count can be short.", "Energies are from the valence-band top, and states are counted down to −12 eV. A shell may have gaps between its marks, so its centre is a mean and needn't be a level. Weight in a distant band can pull a mark far out, and the centre too.", "In reality the 5f states of Am are much changed by spin–orbit coupling and by correlation, which are left out, so their figures are only a rough guide.", "The shares of the highest filled and the lowest empty state are means over any states that are degenerate with them. Those within 0.3 eV can differ, since a flatter band nearby can outweigh that state.", "The d shell of Am is wide enough to take in part of the neighbours' states, so its weight in the filled states can be too high.", "These states are calculated without spin–orbit coupling, which would split Hf 5d.", "The remaining notes are on the crystal's structure and ground state.", "Nearly all the compounds of Am from which the hull is built are copies of like elements' compounds, so a missing competing phase is likelier than usual.", "A partly filled 5f shell has several states in r²SCAN, and a calculation can end in one that is up to 0.1 eV per atom above the lowest, with another gap and another ranking of the magnetic orders. In our tests against measurement, r²SCAN bound trivalent americium too weakly, by about 0.8 eV for each Am atom, and tetravalent by 0.4. So it can make americium divalent where it really isn't.", "The ground state's moments on americium are the spins alone, without the orbital moments that spin–orbit coupling brings. In trivalent americium, the usual kind, the orbital moment cancels the spin, so americium may really have no moment.", "r²SCAN puts the filled 5f levels of americium too high and the empty ones too low, so the real gap may be much wider than r²SCAN's, as it was by 1.5 to 2 eV in our tests of three dioxides.", "With spin–orbit coupling a gap in r²SCAN is usually too narrow, so it needn't be nearer the real one than the gap without.", "r²SCAN can choose the wrong magnetic order, or give one to a crystal that really has none."], "caution": "Some of these results are doubtful; see the notes after them.", "structure": {"cell": {"a": 5.036, "c": 33.281}, "sites": [["Am", "6a", 0, 0, 0.25], ["Hf", "6b", 0, 0, 0], ["B", "12c", 0, 0, 0.1303], ["O", "36f", 0.0366, 0.4265, 0.2964]], "relaxed_in": "r²SCAN", "starting_structure": "a guess, made by putting other elements into another crystal's structure, with its cell estimated from like compounds, by learned potentials and a fit to DFT's volumes"}, "values": {"filled_shells": {"Am 6d": {"electrons_per_atom": 0.8, "centre_eV": -6.99, "lower_mark_eV": -9.6, "upper_mark_eV": -4.2}, "Am 5f": {"electrons_per_atom": 6.9, "centre_eV": -0.1, "lower_mark_eV": -0.2, "upper_mark_eV": 0.0}, "Hf 5d": {"electrons_per_atom": 1.7, "centre_eV": -7.9, "lower_mark_eV": -10.4, "upper_mark_eV": -5.4}, "B 2p": {"electrons_per_atom": 1.0, "centre_eV": -8.68, "lower_mark_eV": -9.7, "upper_mark_eV": -7.1}, "O 2p": {"electrons_per_atom": 4.9, "centre_eV": -6.98, "lower_mark_eV": -9.9, "upper_mark_eV": -4.9}}, "shares_within_0.3_eV_of_the_valence_band_top_percent": {"Am 5f": 97, "O 2p": 1, "Am 6d": 1, "Hf 5d": 1, "the rest": 1}, "shares_within_0.3_eV_of_the_conduction_band_bottom_percent": {"Hf 5d": 30, "B 2p": 5, "Am 6d": 4, "Am 5f": 4, "O 2p": 4, "the rest": 52}, "shares_of_the_highest_filled_state_percent": {"Am 5f": 97, "O 2p": 2, "Am 6d": 1}, "shares_of_the_lowest_empty_state_percent": {"Am 5f": 9, "Hf 5d": 7, "Am 6d": 2, "O 2p": 1, "the rest": 81}, "other_spins_edge_below_the_valence_band_top_eV": 4.51, "other_spins_edge_above_the_conduction_band_bottom_eV": 0.22, "top_and_bottom_have_opposite_spins": false}, "ground_state": {"method": "r²SCAN", "program": "our DFT code", "energy_above_hull_meV_per_atom": 18, "magnetic_order": "ferromagnetic", "kind_of_order_is_decided_in_this_method": false}, "notes_on_the_results": {"notes": ["The rest of the states lies in shells that aren't named, such as most elements' outer s, or in no orbital, as between the atoms. At the conduction-band bottom it is so large that the named shells are a poor description. Most metals' empty p shells aren't projected on, so their neighbours' counts and shares take in part of that weight.", "The remaining notes are on the crystal's structure and ground state.", "The magnetic order is undecided, since the lowest states are too close to rank with confidence.", "The gap depends on the order: in r²SCAN and on the same k-points, another state, with opposed spins and no net moment, has a gap that is 0.09 eV wider."]}, "run_times": {"this_property": ["Our DFT code, r²SCAN single point with density of states (20 atoms, 6×6×6 k-mesh, 13×13×13 k-mesh for the density of states, spin-polarised): 84 s on 16 vCPUs (Intel Xeon)."]}}